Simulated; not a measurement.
{"formula": "Bi2AlCrO6", "space_group": "R3", "property": "spontaneous polarisation and its reversal", "method": {"name": "r²SCAN+U (U = 1 eV on Cr), by the Berry phase along a path from a relaxed non-polar structure, at 0 K", "program": "The DFT code, with our own scripts for that structure, the path, the branch and the barrier", "known_error": "In our tests on 22 ferroelectric phases, the polarisation at 0 K was typically 28% from the one measured at finite temperature and usually too high, by half or more in all five with barriers under 5 meV per atom. At worst it was 6.6 times the measured one in SrBi₂Ta₂O₉ and 3.5 times in Sn₂P₂S₆, or 1.9 and 2.3 times other published values, which we took up only after seeing those misses. No measurement tests the barrier or the field."}, "notes": ["The polarisation is the change from the reference, a non-polar structure halfway to the reversed crystal, on the one branch that the Berry phase follows over 10 points of a path from there to the crystal, which are interpolated and not relaxed. It is the charge that this route carries, and one that moves other atoms, or turns whole molecules, can give another size or the opposite sign.", "The reference was relaxed with its symmetry held, and is given with its own axes, origin and order of sites.", "The shifts of the crystal's sites run from the reference to the crystal, and are measured from the mean of the O atoms.", "The ideal field comes from the path's steepest slope of the energy against the polarisation, with the whole crystal turning over at once. Real crystals switch at far lower fields, by moving the walls between domains, if they don't break down first.", "References were sought only in the cell of the crystal's magnetic order. An antipolar order that needs a larger cell wasn't tried, and could lie far lower, even below the crystal.", "Where a cation has a lone pair, as Pb, Bi and Sn can, r²SCAN can greatly overstate the polar distortion, as it did in PbTiO₃ and Sn₂P₂S₆.", "The values leave out spin–orbit coupling.", "The remaining notes are on the crystal's structure and ground state.", "In our tests on oxides, the gap in r²SCAN with a U missed measured ones by 0.5 eV on average, and was about as often too wide as too narrow.", "With spin–orbit coupling a gap in r²SCAN+U is usually too narrow, so it needn't be nearer the real one than the gap without.", "r²SCAN+U can choose the wrong magnetic order, or give one to a crystal that really has none."], "caution": "Some of these results are doubtful; see the notes after them.", "values": {"spontaneous_polarisation_μC_per_cm2": 85.6, "switching_barrier_upper_bound_meV_per_atom": 32.4, "polar_well_depth_upper_bound_meV_per_atom": 16.5, "ideal_switching_field_upper_bound_MV_per_cm": 16.3, "its_components_along_the_axes_μC_per_cm2": {"c": 85.6}, "quanta_between_branches_μC_per_cm2": {"c": 187}, "shifts_along_the_polarisation_Å": {"Bi1": 0.28, "Bi2": 0.75, "Al": 0.17, "Cr": 0.14, "O1": -0.09, "O2": 0.09}, "reference_band_gap_eV": 2.67, "reference_energy_above_the_crystal_meV_per_atom": 16.5, "reference_structure": {"space_group": "R-3", "cell": {"a": 5.489, "c": 13.087}, "sites": [["Bi", "6c", 0, 0, 0.232], ["Al", "3a", 0, 0, 0], ["Cr", "3b", 0, 0, 0.5], ["O", "18f", 0.0215, 0.4458, 0.7552]]}}, "structure": {"cell": {"a": 5.449, "c": 13.479}, "sites": [["Bi", "3a", 0, 0, 0], ["Bi", "3a", 0, 0, 0.4988], ["Al", "3a", 0, 0, 0.2235], ["Cr", "3a", 0, 0, 0.7219], ["O", "9b", 0.1171, 0.3399, 0.2932], ["O", "9b", 0.1217, 0.7676, 0.796]], "relaxed_in": "r²SCAN+U (U = 1 eV on Cr)", "starting_structure": "a calculated one from the Alexandria database"}, "ground_state": {"method": "r²SCAN+U", "program": "dft", "energy_above_hull_meV_per_atom": 39, "magnetic_order": "antiferromagnetic"}, "notes_on_the_results": {"notes": ["The path has a hump, 48% of the way from the crystal to the reference. It may be far smaller or absent on a better path, and another route could be easier. Without the hump, the barrier would be the reference's own height.", "The path has a gap at every point that was calculated.", "Another reference, in space group R-3m, lies 67.5 meV per atom above the crystal. Its unrelaxed path's barrier is 89.9 meV per atom. It gives the same polarisation.", "The search went on to far references, which take a large shear, or a shift of over 1.2 Å for some atom or 0.56 Å as a root mean square. Their paths' values are printed only for comparison, since a real crystal may well not switch by so long a route.", "A far one, in space group R32, lies 350 meV per atom above the crystal. Its unrelaxed path's barrier is 350 meV per atom, and it carries 101 μC/cm²."]}, "run_times": {"this_property": ["r²SCAN+U relaxation, 4 runs (20 atoms, spin-polarised): from 9 s (32 k-points, 2 steps) to 18 s (49 k-points, 8 steps) on 16 vCPUs (AMD EPYC), summing to 57 s.", "r²SCAN+U single point, 3 runs (20 atoms, 196 k-points, spin-polarised): 10 to 16 s each on 16 vCPUs (AMD EPYC), summing to 37 s.", "r²SCAN+U single point with band energies, 7 runs (20 atoms, 196 k-points, spin-polarised): from 9 s (bands at 14 k-points) to 29 s (bands at 51 k-points) on 16 vCPUs (AMD EPYC), summing to 1.9 min.", "r²SCAN+U single point with Berry-phase polarisation, 31 runs (20 atoms, 5×5×5 k-mesh, spin-polarised): 9 to 29 s each on 16 vCPUs, summing to 8.5 min.", "r²SCAN+U single point with Berry-phase polarisation (20 atoms, 5×5×5 k-mesh, spin-polarised): 23 s on 4 vCPUs (AMD EPYC).", "Together these used 3.2 vCPU-hours."]}}